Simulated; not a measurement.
{"formula": "Mn2Ti3Nb(PO4)6", "space_group": "R3", "property": "Bader charges", "method": {"name": "r²SCAN+U (U = 1.7 eV on Mn and 1.4 eV on Ti), with Bader's analysis of the density", "program": "our DFT code", "known_error": "In our tests on over 100 crystals, our DFT code's and VASP's mean charges of an element differed by 0.01 e in the median, and by about 0.3 e at most, in perchlorates, where our DFT code's match a calculation with all the electrons."}, "notes": ["Sites are numbered by element in the order of the structure's list, and are given only where an element's atoms differ by 0.05 e or more.", "A Bader charge is not an oxidation state: in a salt it's usually smaller, and in an alloy it also counts how the atoms share the space.", "Our own script averages the atoms' charges, and gives any maximum of the density on a bond between two like atoms of a non-metal or metalloid to those atoms.", "The remaining notes are on the crystal's structure and ground state.", "In our tests on oxides, the gap in r²SCAN with a U missed measured ones by 0.5 eV on average, and was about as often too wide as too narrow.", "r²SCAN+U can choose the wrong magnetic order, or give one to a crystal that really has none."], "caution": "The crystal's structure or ground state is in some doubt; see the notes after the results.", "structure": {"cell": {"a": 8.719, "c": 20.943}, "sites": [["Mn", "3a", 0, 0, 0.0045], ["Mn", "3a", 0, 0, 0.4995], ["Ti", "3a", 0, 0, 0.1444], ["Ti", "3a", 0, 0, 0.3555], ["Ti", "3a", 0, 0, 0.6414], ["Nb", "3a", 0, 0, 0.8546], ["P", "9b", -0.0012, 0.7037, 0.7467], ["P", "9b", 0.0001, 0.2935, 0.2494], ["O", "9b", -0.0105, 0.1927, 0.1893], ["O", "9b", 0.0066, 0.8158, 0.8066], ["O", "9b", -0.0054, 0.1979, 0.3104], ["O", "9b", 0.0242, 0.8343, 0.4232], ["O", "9b", 0.0129, 0.1801, 0.9197], ["O", "9b", 0.1387, 0.6714, 0.3544], ["O", "9b", 0.164, 0.6843, 0.744], ["O", "9b", 0.1636, 0.48, 0.2432]], "relaxed_in": "r²SCAN+U (U = 1.7 eV on Mn and 1.4 eV on Ti)", "starting_structure": "a calculated one from the Materials Project"}, "values": {"mean_charges_e": {"Mn": 1.62, "Ti": 2.19, "Nb": 2.95, "P": 3.9, "O": -1.51}, "charges_of_unlike_sites_e": {"O1": -1.52, "O2": -1.4, "O3": -1.52, "O4": -1.54, "O5": -1.48, "O6": -1.52, "O7": -1.54, "O8": -1.53}, "mean_basin_volumes_Å3": {"Mn": 11.7, "Ti": 8.1, "Nb": 9.0, "P": 2.8, "O": 15.8}}, "ground_state": {"method": "r²SCAN+U", "program": "our DFT code", "energy_above_hull_meV_per_atom": 17, "magnetic_order": "antiferromagnetic", "kind_of_order_is_decided_in_this_method": false}, "notes_on_the_results": {"notes": ["The remaining notes are on the crystal's structure and ground state.", "The magnetic order is undecided, since the lowest states are too close to rank with confidence."]}, "run_times": {"this_property": ["Our DFT code, r²SCAN+U single point with Bader charges (72 atoms, 64 k-points, spin-polarised): 3.3 min on 16 vCPUs (AMD EPYC)."]}}